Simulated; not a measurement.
{"formula": "Cr5O12", "space_group": "Pbcn", "property": "electronic permittivity and Born charges", "method": {"name": "HSE06 perturbation theory, with the ions held, on the structure from r²SCAN+U (U = 1 eV on Cr), in its magnetic order", "program": "dft", "known_error": "In our tests of HSE06 on 15 magnetic insulators, beside four in which it gave no value or didn't finish, the electronic permittivity was typically 6% from the measured one, and no crystal's mean error was much over 10%, except in two compounds of Eu, whose values were 20 and 51% too high."}, "notes": ["The indices and the reflectance, at normal incidence, hold well below the gap and above the vibrations, and the polarisability is by Clausius and Mossotti's relation. A single permittivity is a mean over directions, and the single index and the reflectance follow from the mean electronic permittivity. The principal indices are listed lowest first, and the birefringence is their spread.", "Tensors have x along a and y in the plane of a and b, and a Born tensor is that of the atom at its site's listed position, with a row for each direction of the field. An element's sites are numbered in the structure's order.", "The structure's stability wasn't tested in HSE06.", "The remaining notes are on the crystal's structure and ground state.", "In our tests on oxides, the gap in r²SCAN with a U missed measured ones by 0.5 eV on average, and was about as often too wide as too narrow.", "r²SCAN+U can choose the wrong magnetic order, or give one to a crystal that really has none."], "values": {"electronic_permittivity": 4.71, "refractive_index": 2.17, "principal_refractive_indices": [2.159, 2.163, 2.186], "birefringence": 0.027, "reflectance_below_the_gap": 0.136, "electronic_polarisability_Å3_per_formula_unit": 26.7, "electronic_permittivity_tensor": [[4.68, 0, 0], [0, 4.78, 0], [0, 0, 4.66]], "born_charges_e": [{"site": "Cr1", "mean": 4.18, "tensor": [[3.48, 0, -0.04], [0, 4.33, 0], [0.23, 0, 4.74]]}, {"site": "Cr2", "mean": 4.12, "tensor": [[4.08, 0.74, 0.26], [-0.89, 4.09, 1.11], [-0.56, -0.7, 4.2]]}, {"site": "Cr3", "mean": 3.86, "tensor": [[4.2, -0.48, 0.81], [-0.23, 3.88, 0.73], [0.48, 0.2, 3.52]]}, {"site": "O1", "mean": -1.84, "tensor": [[-1.17, -0.76, -1.15], [-0.83, -1.47, -1.5], [-1.06, -1.31, -2.86]]}, {"site": "O2", "mean": -2.32, "tensor": [[-2.84, -1.1, -1.05], [-1.26, -1.49, -1.06], [-0.72, -0.85, -2.65]]}, {"site": "O3", "mean": -1.64, "tensor": [[-1.2, -1.18, 0.76], [-0.87, -2.35, 0.96], [0.89, 1.42, -1.37]]}, {"site": "O4", "mean": -1.74, "tensor": [[-1.21, -1.19, 0.73], [-1.02, -2.82, 1.22], [0.63, 1.06, -1.18]]}, {"site": "O5", "mean": -0.73, "tensor": [[-0.75, -0.51, 0.53], [-0.47, -0.58, 0.36], [0.5, 0.53, -0.85]]}, {"site": "O6", "mean": -1.81, "tensor": [[-2.84, 1.33, 1.23], [1.2, -1.41, -0.84], [0.98, -0.66, -1.17]]}]}, "structure": {"cell": {"a": 12.022, "b": 8.213, "c": 8.19}, "sites": [["Cr", "4c", 0, 0.1054, 0.25], ["Cr", "8d", 0.0869, 0.2521, 0.6101], ["Cr", "8d", 0.172, 0.3892, 0.9743], ["O", "8d", 0.0707, 0.2241, 0.3758], ["O", "8d", 0.0794, 0.2753, 0.8544], ["O", "8d", 0.0798, 0.0138, 0.6421], ["O", "8d", 0.0998, 0.4863, 0.5916], ["O", "8d", 0.2465, 0.4926, 0.8598], ["O", "8d", 0.2477, 0.2294, 0.589]], "relaxed_in": "r²SCAN+U (U = 1 eV on Cr)", "starting_structure": "a calculated one from the Materials Project"}, "ground_state": {"method": "r²SCAN+U", "program": "dft", "energy_above_hull_meV_per_atom": 15, "magnetic_order": "antiferromagnetic"}, "notes_on_the_results": {"notes": ["The remaining notes are on the crystal's structure and ground state.", "The crystal lies 15 meV per atom above another structure of this formula, one from the Materials Project in space group Pbcn too but with its atoms arranged differently."]}, "run_times": {"this_property": ["HSE06 single point (68 atoms, 8 k-points, spin-polarised): 2.6 min on 16 vCPUs (AMD EPYC).", "HSE06 DFPT permittivity and Born charges with their ground state (68 atoms, 8 k-points, further k-points of its own for the field's response, spin-polarised): 28 min on 32 vCPUs (AMD EPYC).", "Together these used 16 vCPU-hours."]}}